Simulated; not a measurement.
{"formula": "Pu2Br2F3", "space_group": "C2/m", "property": "orbital make-up of the electronic states", "method": {"name": "r²SCAN+U (U = 1 eV on Pu), with Löwdin's projections of the states", "program": "dft", "known_error": "We haven't tested it with a U on an f shell, and without a U another choice of orbitals often changes a share by 10 to 60% of itself, and typically moves a centre by 0.1 eV, or by 0.3 for an early metal's d and 0.7 for a metal's p."}, "notes": ["The DFT code projects the states on free atoms' orbitals, made orthogonal by Löwdin's method, and our own script averages over energy, so counts and shares are approximate.", "A shell's centre is the mean energy of the middle 80% of its filled states, over all its element's atoms, and its marks are the means around their 10% and 90% points. Its count includes its share of the bonds, so a formally empty shell has one too.", "What a shell has below the lowest energy that is counted, as in the 2s bands of N, O and F, is left out, so its count can be short.", "Energies are from the valence-band top, and states are counted down to −12 eV. A shell may have gaps between its marks, so its centre is a mean and needn't be a level. Weight in a distant band can pull a mark far out, and the centre too.", "The U lowers the filled states of the shell that it acts on and raises the empty ones, so these figures depend on its size.", "In reality the 5f states of Pu are much changed by spin–orbit coupling and by correlation, which are left out, so their figures are only a rough guide.", "The shares of the highest filled and the lowest empty state are means over any states that are degenerate with them. Those within 0.3 eV can differ, since a flatter band nearby can outweigh that state.", "The rest of the states lies in shells that aren't named, such as most elements' outer s, or in no orbital, as between the atoms. Most metals' empty p shells aren't projected on, so their neighbours' counts and shares take in part of that weight.", "The d shell of Pu is wide enough to take in part of the neighbours' states, so its weight in the filled states can be too high.", "These states are calculated without spin–orbit coupling, which would split Br 4p.", "The remaining notes are on the crystal's structure and ground state.", "r²SCAN+U can choose the wrong magnetic order, or give one to a crystal that really has none."], "caution": "The crystal's structure or ground state is in some doubt; see the notes after the results.", "structure": {"cell": {"a": 10.988, "b": 3.97, "c": 7.229, "beta": 116.68}, "sites": [["Pu", "4i", 0.351, 0, 0.7746], ["Br", "4i", 0.368, 0, 0.2189], ["F", "2a", 0, 0, 0], ["F", "4i", 0.1648, 0, 0.4261]], "relaxed_in": "r²SCAN+U (U = 1 eV on Pu)", "starting_structure": "a calculated one from the Alexandria database"}, "values": {"filled_shells": {"Pu 6d": {"electrons_per_atom": 1.0, "centre_eV": -5.68, "lower_mark_eV": -7.6, "upper_mark_eV": -1.7}, "Pu 5f": {"electrons_per_atom": 5.5, "centre_eV": -0.98, "lower_mark_eV": -2.2, "upper_mark_eV": -0.2}, "Br 4p": {"electrons_per_atom": 5.2, "centre_eV": -4.18, "lower_mark_eV": -5.3, "upper_mark_eV": -3.2}, "F 2p": {"electrons_per_atom": 5.5, "centre_eV": -6.6, "lower_mark_eV": -7.6, "upper_mark_eV": -5.5}}, "shares_within_0.3_eV_of_the_valence_band_top_percent": {"Pu 5f": 87, "Pu 6d": 9, "Br 4p": 2, "F 2p": 1, "the rest": 1}, "shares_within_0.3_eV_of_the_conduction_band_bottom_percent": {"Pu 5f": 96, "F 2p": 1, "Br 4p": 1, "Pu 6d": 1, "the rest": 1}, "shares_of_the_highest_filled_state_percent": {"Pu 5f": 83, "Pu 6d": 14, "F 2p": 1, "Br 4p": 1, "the rest": 1}, "shares_of_the_lowest_empty_state_percent": {"Pu 5f": 97, "F 2p": 1, "the rest": 1}}, "ground_state": {"method": "r²SCAN+U", "program": "dft", "energy_above_hull_meV_per_atom": 37, "magnetic_order": "antiferromagnetic"}, "notes_on_the_results": {"notes": ["The remaining notes are on the crystal's structure and ground state.", "The ground state's moments on plutonium are the spins alone, without the orbital moments that spin–orbit coupling brings. The real moments on plutonium, and their order, may be quite different, or they may vanish.", "The electrons with a U may settle in several states, and this is the lowest that a search found in this cell."]}, "run_times": {"this_property": ["r²SCAN+U single point with density of states (28 atoms, 48 k-points, 336-point k-mesh for the density of states, spin-polarised): 5.3 min on 16 vCPUs (Intel Xeon)."]}}